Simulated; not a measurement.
{"formula": "Mn3Pd12Sn", "space_group": "P4/mmm", "property": "Mössbauer parameters", "of": {"nucleus": "119Sn"}, "method": {"name": "r²SCAN", "program": "dft", "known_error": "In our tests its isomer shifts missed 27 measured ones by 0.12 mm/s on average, and its splittings were typically a quarter off, and too large for tin(II)."}, "notes": ["The parameters are for atoms at rest. Velocities are for the γ ray of 23.87 keV. The splitting has the sign of eQVzz, for the excited level's tabulated quadrupole moment Q of −132 mb (Stone, IAEA, INDC(NDS)-0833, 2021).", "The hyperfine field rests on the calculated magnetic order, leaves out its orbital and dipolar parts, and isn't given as a value. At Sb in Pd₂MnSb it was 15% too large (Phys. Rev. C 13, OSTI 7362589).", "The isomer shift is against CaSnO₃ or SnO₂, from the density at the nucleus by a straight line that is fitted to the measured shifts of 27 sites. How well it ranks similar crystals hasn't been tested.", "Spin–orbit coupling is left out, which can move the gradients at and beside Sn. In our tests it moved some heavy elements' by next to nothing, and Bi's in Bi₂Se₃ by over half.", "The gradients are those of the magnetic state, whose order, uneven filling of the orbitals or slight distortion can give a site a gradient or an asymmetry that the structure's symmetry forbids.", "The remaining notes are on the crystal's structure and ground state.", "r²SCAN can give a metal moments that are too large, or that the real one lacks, and can choose the wrong order."], "structure": {"cell": {"a": 3.933, "c": 15.67}, "sites": [["Mn", "1a", 0, 0, 0], ["Mn", "2g", 0, 0, 0.2467], ["Pd", "1c", 0.5, 0.5, 0], ["Pd", "1d", 0.5, 0.5, 0.5], ["Pd", "2h", 0.5, 0.5, 0.2466], ["Pd", "4i", 0, 0.5, 0.1231], ["Pd", "4i", 0, 0.5, 0.3705], ["Sn", "1b", 0, 0, 0.5]], "relaxed_in": "r²SCAN", "starting_structure": "a calculated one from the Alexandria database"}, "values": {"sites": {"Sn": {"isomer_shift_mm_per_s": 1.63, "quadrupole_splitting_mm_per_s": 0.04, "Vzz_1e21_V_per_m2": -0.44, "asymmetry": 0, "Vzz_axis": "along c", "contact_hyperfine_field_T": null}}}, "ground_state": {"method": "r²SCAN", "program": "dft", "energy_above_hull_meV_per_atom": 10, "magnetic_order": "ferromagnetic"}, "notes_on_the_results": {"notes": ["At Sn the calculation gives a contact hyperfine field of −33.0 T, counted as positive along the crystal's net spin moment.", "By Löwdin's projections, Sn's valence shell holds 1.41 s and 2.54 p electrons, of which the p orbital along the axis of Vzz holds 0.87 electrons, and the two across it 0.83 each on average. These counts move charge from anions to cations, so they compare only between sites with like neighbours, and to about 0.03 electron. In our tests an imbalance of under 0.2 electron followed the gradient poorly. In a few test crystals an s electron was worth about +3.6 mm/s of shift, and a p electron −0.4."]}, "run_times": {"this_property": ["r²SCAN single point with electric field gradients, 2 runs (16 atoms, spin-polarised): 57 s (392 k-points) and 82 s (768 k-points) on 16 vCPUs (AMD EPYC).", "r²SCAN single point (16 atoms, 1,152 k-points, spin-polarised): 2.3 min on 16 vCPUs (AMD EPYC).", "Together these used 74 vCPU-minutes."]}}